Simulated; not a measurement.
{"formula": "HfTa2P", "space_group": "Cmcm", "property": "surface energy and work function", "of": {"face": "(1 3 0)", "termination": "P, with Hf at 0.33 Å beneath it as cut"}, "method": {"name": "r²SCAN on a slab", "program": "dft", "known_error": "In our r²SCAN tests, work functions were 0.2 eV too low on average and up to 0.7 (37 faces of 16 crystals), and five elements' mean surface energies within 21% of measurement; compounds' are untested."}, "notes": ["The surface stress is rough: in our test on one face of a metal, it went from 0.8 to 1.9 N/m with the mesh and the thickness.", "The cut breaks 20.9 Hf–Ta (3.01 to 3.43 Å), 14.0 Ta–Ta (2.81 to 3.50 Å), 7.0 Hf–P (2.73 to 2.84 Å), 7.0 Ta–P (2.54 Å) and 3.5 Hf–Hf (3.50 Å) bonds per nm², for the two new faces together.", "The slab is bare and stoichiometric. A learned potential (PET-OMat) chose its cut and starting positions, from which r²SCAN relaxed it. A reconstruction may have been missed, and no other thickness was tried.", "The values leave out spin–orbit coupling."], "values": {"surface_energy_J_per_m2": 2.42, "work_function_eV": 4.19, "tensile_surface_stress_averaged_over_directions_N_per_m": 3.1, "outer_atoms_move_out_from_slab_middle_A": {"P": 0.01}}, "structure": {"cell": {"a": 3.503, "b": 9.871, "c": 7.952}, "sites": [["Hf", "4c", 0, 0.0432, 0.25], ["Ta", "8f", 0, 0.3527, 0.0534], ["P", "4c", 0, 0.7553, 0.25]], "relaxed_in": "r²SCAN", "starting_structure": "a calculated one from the Alexandria database", "slab": {"atoms": 40, "thickness_A": 12.0, "surface_cell": {"a": 7.21, "b": 7.95, "gamma": 90.0}}}, "ground_state": {"method": "r²SCAN", "program": "dft", "energy_above_hull_meV_per_atom": 3, "magnetic_order": "none"}, "run_times": {"this_property": ["The learned potential PET-OMat, first guess at the structure, which DFT may not use (8 atoms): 6 s on 4 vCPUs (AMD EPYC).", "The learned potential PET-OMat, screening and relaxations of candidate slabs, 3 runs (at most 112 atoms): from 28 s (1 face) to 2.7 min (13 faces) on 16 vCPUs (AMD EPYC), summing to 3.8 min.", "r²SCAN relaxation in a fixed cell, 3 runs (cell with vacuum): from 53 s (40 atoms, 25 k-points, 6 steps) to 72 s (48 atoms, 20 k-points, 5 steps) on 16 vCPUs (Intel Xeon), summing to 3.0 min.", "r²SCAN single point, 6 runs: from 14 s (8 atoms, 2,304 k-points) to 87 s (48 atoms, 42 k-points, cell with vacuum) on 16 vCPUs (Intel Xeon), summing to 5.6 min.", "Together these used 3.3 vCPU-hours.", "These runs were for 3 cuts of its faces together."]}}